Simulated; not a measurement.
{"formula": "Ag5Au2In", "space_group": "Pbam", "property": "electric field gradients and quadrupole couplings", "method": {"name": "r²SCAN", "program": "dft", "known_error": "These runs use's own PAW data, which differ from the ground state's."}, "notes": ["The gradients are for atoms at rest. Vzz is the tensor's principal value of largest size. A coupling is the size of eQVzz/h, for the isotope's tabulated quadrupole moment Q (Stone, IAEA, INDC(NDS)-0833, 2021). A site's number counts its element's sites in the structure's order.", "Spin–orbit coupling is left out, which can move the gradients at and beside Au and In. In our tests it moved some heavy elements' by next to nothing, and Bi's in Bi₂Se₃ by over half."], "caution": "Some of these results are doubtful; see the notes after them.", "values": {"sites": {"Ag1": {"Vzz_1e21_V_per_m2": 2.74, "asymmetry": 0.47}, "Ag2": {"Vzz_1e21_V_per_m2": 2.46, "asymmetry": 0.64}, "Ag3": {"Vzz_1e21_V_per_m2": 2.4, "asymmetry": 0.73}, "Au": {"Vzz_1e21_V_per_m2": -3.68, "asymmetry": 0.02, "Vzz_axis": "at 46° to its shortest bond (to Ag)", "isotope": "197Au", "quadrupole_coupling_size_MHz": 48.7, "highest_NQR_line_MHz": 24.3}, "In": {"Vzz_1e21_V_per_m2": -1.69, "asymmetry": 0.4, "isotope": "115In", "quadrupole_coupling_size_MHz": 31.5, "highest_NQR_line_MHz": 5.19}}}, "structure": {"cell": {"a": 5.866, "b": 11.736, "c": 4.145}, "sites": [["Ag", "2a", 0, 0, 0], ["Ag", "4g", 0.0159, 0.2497, 0], ["Ag", "4h", 0.234, 0.8711, 0.5], ["Au", "4h", 0.2407, 0.624, 0.5], ["In", "2c", 0, 0.5, 0]], "relaxed_in": "r²SCAN", "starting_structure": "a calculated one from the Alexandria database"}, "ground_state": {"method": "r²SCAN", "program": "dft", "energy_above_hull_meV_per_atom": 12, "magnetic_order": "none"}, "notes_on_the_results": {"notes": ["At Au, a coarser mesh of k-points changes the gradient by 15%.", "Among the atoms of Au, Vzz lies along 2 different directions.", "By Löwdin's projections in the DFT code, Au's d orbitals hold 9.76 electrons, and dxy + dx²−y² − (dxz + dyz)/2 − dz² is −0.03, with z along the axis of Vzz. These counts move charge from anions to cations, so they compare only between sites with like neighbours, and to about 0.03 electron. A positive imbalance makes Vzz more positive, but uneven p orbitals, which aren't counted, often outweigh it.", "The gradient at Au is less sure than the known error says. Those of linear gold(I) were 11 to 38% too small, and those of square-planar gold(III) up to 1.9 mm/s off, most of all where the measured one is near zero.", "At Ag1, Ag2, Ag3 and In, a coarser mesh of k-points may change the gradient by up to a quarter, or by 0.04 × 10²¹ V/m² where it is small."]}, "run_times": {"this_property": ["r²SCAN single point with electric field gradients (16 atoms, 640 k-points): 2.2 min on 4 vCPUs (Intel Xeon).", "r²SCAN single point with electric field gradients on a coarser k-mesh as a check (16 atoms, 288 k-points): 71 s on 4 vCPUs (Intel Xeon).", "r²SCAN single point (16 atoms, 288 k-points): 35 s on 16 vCPUs (Intel Xeon).", "Together these used 23 vCPU-minutes."]}}